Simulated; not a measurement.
{"formula": "IrV3O9", "space_group": "C2/c", "property": "point defect", "of": {"defect": "interstitial O"}, "method": {"name": "r²SCAN supercell at one k-point, searched from several starting structures in PBEsol, corrected for its size, and set against HSE06's band edges", "program": "VASP 6.6.1, with our DFT code for the band edges and the permittivity, and pydefect 0.10.1 for the correction", "known_error": "This sort of defect wasn't checked systematically, but donors' levels deeper than 0.1 eV were 0.4 eV from measured ones on average, and anion vacancies' 0.6 eV, and localised holes were up to 0.8 eV too deep; formation energies were 0.5 eV off for Schottky and Frenkel pairs, nearly all in halides, and a like calculation of neutral oxygen vacancies was 0.8 eV off."}, "notes": ["Charges from 0 to −2 were calculated, in a supercell of 78 atoms whose images lie 10.1 Å apart. There, at one mean-value k-point, away from Γ, VASP relaxed nine defect structures with PBEsol, and then, with r²SCAN, the best at each charge that the defect held. A relaxation stops, often at its first step in the second functional, once it is predicted to gain under 4 meV more in the first or 8 meV in the second, and that gain is counted. One that runs out of steps may have up to 50 meV left. The size correction (after Kumagai and Oba) uses a static permittivity of 10.7 to 13.1 by axis.", "Only its likeliest places were calculated, so a lower one may have been missed. Only the nearest neighbours are listed, so longer bonds may be left out."], "caution": "Some of these results are doubtful; see the notes after them.", "structure": {"cell": {"a": 14.072, "b": 6.981, "c": 10.053, "beta": 126}, "sites": [["Ir", "4c", 0.25, 0.25, 0], ["V", "4e", 0, 0.4746, 0.25], ["V", "8f", 0.1221, 0.1002, 0.1814], ["O", "4a", 0, 0, 0], ["O", "8f", 0.0732, 0.327, 0.1953], ["O", "8f", 0.1026, 0.3922, 0.9095], ["O", "8f", 0.1619, 0.0392, 0.8418], ["O", "8f", 0.2314, 0.1254, 0.1613]], "relaxed_in": "r²SCAN", "starting_structure": "a calculated one from the Alexandria database"}, "values": {"host_band_gap_eV": 1.67, "stable_charges": [0, -1, -2], "further_charges_may_be_stable": true, "transition_levels": [{"charges": "0/-1", "above_valence_band_eV": null, "below_conduction_band_eV": null}, {"charges": "-1/-2", "above_valence_band_eV": 0.47, "below_conduction_band_eV": 1.2, "kind": "hole localised at the defect"}], "formation_energy_with_fermi_level_at_valence_band_top_eV": {"0": null, "-1": 2.29, "-2": 2.76}, "formation_energy_with_fermi_level_in_mid_gap_eV": 1.09, "growth_for_these_energies": {"favours_the_defect": "most", "chemical_potentials_from_elements_at_0_K_eV": {"O": -1.4}, "in_equilibrium_with": ["solid V₂O₅ from our own calculations", "solid V₆O₁₃ from the Materials Project"]}, "unpaired_electrons": {"-1": 1, "-2": 0}}, "ground_state": {"method": "r²SCAN", "program": "our DFT code", "energy_above_hull_meV_per_atom": 4, "magnetic_order": "none"}, "notes_on_the_results": {"notes": ["Aligned by the mean electrostatic potential, HSE06's valence-band top lies 0.53 eV below r²SCAN's, and its conduction-band bottom 0.40 eV above r²SCAN's, whose gap is 0.73 eV with the supercell's settings. These values leave out spin–orbit coupling, which narrows the ground state's gap by 0.07 eV. Unless it is said below, a deep level stays put while those edges move, so its depth changes by that edge's shift.", "The level (0/−1) isn't given: a further hole may well be held like the one before it, but this method can't show how deeply. At the level (−1/−2) the hole is localised on and around one Ir (one with 6 O neighbours). Its energy is taken from the orbital that it empties, in the distorted cell with that orbital filled, since r²SCAN would spread it out, and moves with the valence-band top from r²SCAN to HSE06. In our tests holes that spread this far over their neighbours came out 0.2 to 0.3 eV too deep in a cell of the usual size. It isn't known whether the defect can turn positive.", "At a charge of −2, it has 2 V at 1.70 to 1.98 Å, and one V atom has moved 1.0 Å towards it. At a charge of −1 the defect has the localised hole. 34% of its orbital is on one Ir, with 17% on another Ir and 16% in all on two O, up to 5.7 Å away. The first Ir's 6 bonds to O, of 1.97 to 2.01 Å, shorten by between 0.00 and 0.05 Å. Farther out, one O at 4.43 Å moves most, by 0.09 Å.", "At a charge of 0 it or the atoms near it can rearrange, but the best such structure that was found misses being stable by 0.50 eV where it comes nearest: it has 1 O at 1.51 Å.", "These energies put the crystal 4 meV per atom above its competing phases of other formulas, which is within the functional's error, so it is taken as level with them, which narrows the chemical potentials' range or fixes them. From its element at 0 K, whatever else that would form, it costs 1.40 eV less.", "The following capture's numbers are only for information, and aren't settled, since the carrier is loosely trapped, and in GaN such a one's emission came out 0.8 eV too low. At a charge of −1 the defect can capture an electron from the conduction-band bottom, which frees 1.20 eV. The atoms then move, by 1.0 amu^½ Å in mass-weighted distance, and give 0.18 eV to phonons, so the emission peaks at 1.02 eV. Of that relaxation, 0.09 eV is the correction for the cell's size, mostly for the ions' polarisation beyond it. The motion and its forces are only those within the cell. By the forces that set off that motion, the phonons' mean energy is 88 meV, and so the Huang–Rhys factor is 2.0. That makes the band 0.29 eV wide at half its height in the cold, and 0.30 eV at 300 K. The two states' parabolas cross 1.5 eV up, which is the classical barrier to capture without light. Any error in HSE06's gap passes into these energies.", "At a charge of 0 at least one starting structure didn't settle, or rearranged the whole cell, and is left out.", "These further numbers aren't settled. By r²SCAN's own states, at 0 and −2, without the trapped one, (0/−2) lies 0.06 eV above the valence-band top.", "These numbers aren't settled, and are only for information. With the Fermi level at the valence-band top, the formation energy came out at 2.13 eV or less at a charge of 0. A bound isn't a run's energy, but that of the next charge with a weakly bound carrier added.", "O₂ is taken as no richer than at 1000 K and 1 bar, and all else is at 0 K. With the Fermi level less than 0.29 eV below the conduction-band bottom its energy is below zero, so it would form until it had pushed the Fermi level back.", "The remaining notes are on the crystal's structure and ground state.", "In our tests on compounds of Rh, Ir, Pd, Pt or Au with oxygen or a halogen, so narrow a gap in r²SCAN was typically 45 to 65% narrower than HSE06's, which may itself be too wide."]}, "run_times": {"this_property": ["Our DFT code, r²SCAN single point (26 atoms, 30 k-points): 15 s on 4 vCPUs (Intel Xeon).", "Our DFT code, HSE06 single point with band energies (26 atoms, 45 k-points, bands at 3 k-points): 7.9 min on 16 vCPUs (Intel Xeon).", "Our DFT code, r²SCAN single point with band energies (26 atoms, 60 k-points, bands at 4 k-points): 13 s on 16 vCPUs (Intel Xeon).", "Our DFT code, r²SCAN DFPT Γ-point phonons, permittivity and Born charges with their ground state (26 atoms, 60 k-points, further k-points of its own for the field's response): 5.2 min on 16 vCPUs (Intel Xeon).", "pydefect, finite-size charge corrections, 12 runs: 2 to 3 s each on 4 vCPUs (AMD EPYC), summing to 32 s.", "Its runs, timed or not, include those on the perfect crystal, and any on an element, but not those behind its hull of competing phases."]}}